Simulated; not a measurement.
{"material": "amorphous SiO₂/largely crystalline HfO₂ with an oxide layer of 75% Ho and 25% Nb", "family": "dipole layers between amorphous silica and largely crystalline hafnia", "design": {"dopant": "Nb", "codopant": "Ho", "share": 75}, "added_cations_1e14_per_cm2": {"Ho": 5.44, "Nb": 1.81}, "method": "Learned potentials made this structure. NEP89 quenched the two films, and PET-MAD relaxed them, and then, with every mass set to 25 u, melted the middle of the stack at 5000 K, held it at 3200 K for 4.5 ps, cooled it to 1400 K in 9 ps and then to 100 K, and relaxed it. r²SCAN in our DFT code at 500 eV (PAW, Γ point, dipole correction) then relaxed it for up to 12 steps, towards 0.12 eV/Å. Atoms tagged 0 stayed where the potentials put them, and those tagged 2 moved as one body. The undoped stacks' and crystalline oxides' values were calculated beforehand in our DFT code, with the same PAW files. A threshold shift is the vacuum step of a blank, which is the same stack with a layer of HfO₂, less this stack's. The learned potential is poor for open 4f shells, so it melted Y in place of Ho, and only the DFT relaxation tells the two apart. There Ho is trivalent, with its 4f electrons held in the core, so their levels are left out of the gap.", "check_against_measurements": "This method missed its check: for six elements, differences between mean shifts were 0.32 V off, where 0.25 was allowed and predicting no change gives 0.44. That supports a large change's direction, and not its size. The other quantities are unchecked. No measured shift was compared for Ho. No measured shift was compared for Nb.", "limits": "There is no silicon channel, gate metal or fixed charge, and the layer was put at the interface by hand. The potentials have no explicit long-range electrostatics. PET-MAD's energies favour large dipoles more than r²SCAN's do, so it probably exaggerates differences between layers. The slab's free faces can set its gap. The melt's height is fixed by an assumed volume for each oxide, which the added thickness mostly repeats.", "note": "This is one small glass. Its step scatters from glass to glass by 0.6 to 1.2 V, depending on the layer, so only the mean of many is a prediction. A state's shares are as our DFT code divides it among the atoms, and another division would give other shares.", "caution": "Some of these results are doubtful; see the notes after them.", "zero_of_the_shifts": "The blank only adds HfO₂ to HfO₂, which should shift nothing, yet its vacuum step lies 0.26 ± 0.05 V from that of the stack with no layer, for an unknown cause. So the zero of these shifts is unsure by about that much, and those from the blank were mostly more negative than the measured ones.", "threshold_shift_of_all_cells_V": {"mean": -0.393, "standard_error": 0.077, "cells": 127, "mean_from_the_stack_with_no_layer": -0.137}, "r2SCAN": {"vacuum_step_hafnia_less_silica_eV": -1.601, "slab_gap_eV": 3.67, "highest_filled_state_shares": {"Si": 0.03, "O": 0.94, "Hf": 0.01, "Ho": 0.02, "Nb": 0.0}, "lowest_empty_state_shares": {"Si": 0.0, "O": 0.33, "Hf": 0.12, "Ho": 0.01, "Nb": 0.54}, "threshold_shift_V": -0.374, "largest_force_left_eV_per_angstrom": 0.067, "dopants": {"Ho": {"effective_coordination_number": 5.18, "oxygen_bond_angstrom": 2.24, "share_of_its_oxygens_on_Si": 0.48, "share_of_its_oxygens_on_Hf": 0.56}, "Nb": {"effective_coordination_number": 4.67, "oxygen_bond_angstrom": 1.935, "share_of_its_oxygens_on_Si": 0.1, "share_of_its_oxygens_on_Hf": 0.8}}, "Si_O_Si_bridges": 39, "oxygens_on_one_Si": 18, "O_O_bonds": 0}, "structure_from_the_learned_potentials": {"cell_angstrom": [10.5, 10.5, 29.0], "elements": "Si Si O O O Si O Si Si O O Si O O Si O O O O O O Si O O Si Si Si Si O O O Si O O O O Si O Si O O O O O Si O O O Si O O Si O Si O O Si O O O Si O Si O O O O O Si O Si O O O O Hf O Hf O Hf O O Hf O Hf Hf O O Hf O O O Hf O Hf O Hf O O O Hf O Hf O Hf Hf O Hf O O O O O O O O O O O O Hf O O O O Hf Hf O O Hf O O O Hf Hf Hf O Hf O O Hf O O O Ho O O O O O O Nb Ho Ho O Ho O O Nb O Ho O O O O Ho", "tags": "0110110001000111101101101011110110011101111111001001001110100000110001002121111122221222211212122111112211122121112121212212121212222122211122111111111111111111111111", "positions_angstrom": [[5.265, 9.789, 6.089], [7.49, 5.817, 9.134], [1.21, 6.833, 13.384], [4.364, 3.748, 6.494], [8.504, 5.241, 10.25], [0.153, 6.765, 12.125], [2.082, 4.79, 7.145], [4.171, 7.804, 8.103], [0.012, 1.104, 6.816], [4.542, 10.43, 11.916], [4.382, 6.175, 7.822], [0.307, 8.926, 5.825], [2.952, 1.602, 7.299], [8.862, 7.703, 16.377], [9.391, 9.201, 10.967], [7.558, 2.213, 9.956], [6.208, 4.897, 12.976], [5.263, 8.869, 7.467], [9.844, 3.052, 10.865], [3.178, 5.672, 15.643], [6.665, 4.502, 8.615], [3.05, 0.544, 11.535], [1.796, 2.937, 9.02], [0.81, 10.486, 5.928], [9.41, 4.156, 15.935], [8.231, 9.89, 6.062], [5.127, 9.404, 13.037], [5.193, 7.258, 10.752], [10.194, 8.882, 14.489], [2.973, 1.99, 12.271], [0.596, 0.721, 8.314], [8.781, 1.803, 11.003], [9.293, 6.451, 12.961], [3.448, 6.298, 5.453], [4.139, 8.991, 5.163], [8.245, 9.104, 12.058], [3.612, 2.648, 13.613], [5.45, 3.493, 10.846], [2.056, 1.378, 8.632], [4.083, 8.96, 14.251], [9.157, 8.373, 9.61], [8.947, 2.713, 15.276], [6.519, 6.876, 9.904], [9.505, 3.604, 17.474], [9.966, 4.546, 10.209], [1.978, 10.104, 12.232], [1.498, 8.148, 5.034], [10.365, 4.466, 8.621], [7.309, 7.479, 16.846], [6.758, 9.815, 5.403], [2.825, 8.132, 7.244], [6.291, 3.136, 9.478], [8.307, 6.558, 7.914], [2.994, 7.885, 5.636], [4.194, 8.022, 9.708], [2.81, 0.683, 9.901], [4.972, 4.568, 11.952], [8.932, 0.849, 6.453], [0.172, 8.296, 11.522], [9.318, 9.075, 5.135], [3.603, 5.219, 6.714], [0.397, 2.699, 6.706], [4.455, 2.186, 7.101], [5.073, 0.924, 6.264], [4.442, 5.9, 11.22], [0.435, 5.57, 11.038], [5.297, 2.321, 8.5], [10.45, 8.149, 7.243], [1.056, 3.74, 7.814], [5.454, 8.042, 12.158], [9.045, 8.014, 8.072], [8.076, 9.159, 7.494], [2.105, 5.709, 23.907], [1.07, 7.396, 16.198], [9.1, 5.709, 23.903], [2.118, 1.678, 16.706], [0.085, 0.9, 17.512], [3.764, 8.065, 19.687], [1.7, 10.351, 15.827], [7.243, 2.455, 20.007], [9.094, 2.899, 23.963], [2.099, 0.458, 23.913], [0.352, 1.75, 23.541], [0.356, 0.497, 21.957], [7.283, 5.768, 19.728], [9.107, 9.588, 22.443], [9.105, 0.46, 23.914], [0.351, 3.223, 22.154], [3.853, 6.998, 23.539], [6.635, 1.363, 16.316], [9.466, 9.633, 20.395], [5.602, 8.148, 23.966], [0.166, 7.524, 19.897], [5.598, 0.458, 23.899], [9.909, 6.731, 14.819], [7.36, 0.491, 21.957], [2.103, 4.336, 22.435], [7.166, 6.185, 17.802], [0.322, 5.937, 18.674], [2.239, 1.427, 18.823], [3.908, 5.011, 19.69], [5.246, 6.702, 19.813], [9.098, 4.334, 22.437], [7.338, 5.745, 21.957], [10.483, 9.426, 16.523], [3.881, 0.531, 19.564], [4.143, 1.341, 16.989], [5.596, 4.338, 22.439], [2.105, 2.901, 23.964], [8.7, 4.298, 20.185], [2.103, 8.151, 23.965], [5.12, 2.148, 13.895], [4.331, 3.824, 18.16], [5.465, 1.694, 19.766], [7.357, 8.469, 22.154], [7.069, 3.176, 18.113], [5.598, 5.706, 23.918], [7.961, 0.878, 18.94], [3.84, 0.489, 21.952], [10.172, 2.173, 19.813], [5.603, 9.58, 22.436], [5.595, 2.899, 23.964], [2.087, 7.314, 20.393], [3.854, 8.465, 22.146], [2.259, 9.882, 20.342], [3.848, 1.749, 23.533], [0.344, 3.923, 19.133], [3.85, 3.213, 22.138], [5.828, 4.261, 20.338], [7.352, 6.998, 23.541], [0.356, 8.469, 22.144], [0.357, 5.746, 21.952], [7.345, 3.219, 22.144], [0.483, 0.389, 19.618], [0.355, 7.002, 23.535], [2.104, 9.587, 22.438], [3.857, 5.742, 21.955], [8.581, 1.619, 17.135], [5.322, 9.472, 20.357], [8.803, 10.455, 16.023], [7.348, 1.752, 23.535], [9.108, 8.149, 23.966], [2.112, 4.257, 20.266], [3.798, 4.232, 13.066], [8.463, 10.262, 13.774], [8.549, 7.277, 19.941], [6.183, 7.489, 15.664], [6.327, 9.955, 13.999], [8.223, 1.726, 12.55], [8.392, 5.227, 15.28], [0.392, 8.941, 18.477], [5.487, 2.86, 17.058], [7.436, 9.314, 19.64], [5.1, 5.93, 14.678], [3.144, 6.344, 18.284], [1.859, 8.906, 13.905], [5.758, 4.075, 15.694], [1.639, 3.801, 17.495], [1.886, 5.768, 16.881], [6.851, 8.88, 17.606], [7.056, 3.096, 13.969], [3.962, 9.458, 18.215], [2.659, 2.517, 14.938], [0.303, 4.982, 15.619], [9.525, 0.354, 10.697], [5.364, 9.89, 16.16]]}, "structure_after_r2SCAN": {"cell_angstrom": [10.5, 10.5, 29.0], "elements": "Si Si O O O Si O Si Si O O Si O O Si O O O O O O Si O O Si Si Si Si O O O Si O O O O Si O Si O O O O O Si O O O Si O O Si O Si O O Si O O O Si O Si O O O O O Si O Si O O O O Hf O Hf O Hf O O Hf O Hf Hf O O Hf O O O Hf O Hf O Hf O O O Hf O Hf O Hf Hf O Hf O O O O O O O O O O O O Hf O O O O Hf Hf O O Hf O O O Hf Hf Hf O Hf O O Hf O O O Ho O O O O O O Nb Ho Ho O Ho O O Nb O Ho O O O O Ho", "tags": "0110110001000111101101101011110110011101111111001001001110100000110001002121111122221222211212122111112211122121112121212212121212222122211122111111111111111111111111", "positions_angstrom": [[5.265, 9.789, 6.089], [7.497, 5.814, 9.125], [1.175, 6.863, 13.274], [4.364, 3.748, 6.494], [8.5, 5.225, 10.245], [0.165, 6.814, 11.991], [2.082, 4.79, 7.145], [4.171, 7.804, 8.103], [0.012, 1.104, 6.816], [4.525, 10.351, 11.785], [4.382, 6.175, 7.822], [0.307, 8.926, 5.825], [2.952, 1.602, 7.299], [8.756, 7.767, 16.132], [9.4, 9.234, 10.926], [7.624, 2.21, 9.829], [6.167, 4.976, 12.809], [5.263, 8.869, 7.467], [9.864, 3.071, 10.866], [3.098, 5.727, 15.389], [6.665, 4.502, 8.615], [3.061, 0.534, 11.443], [1.796, 2.935, 9.024], [0.81, 10.486, 5.928], [9.345, 4.193, 15.667], [8.231, 9.89, 6.062], [5.065, 9.359, 12.944], [5.179, 7.223, 10.693], [10.104, 8.955, 14.278], [3.032, 2.012, 12.101], [0.596, 0.721, 8.314], [8.789, 1.832, 10.935], [9.259, 6.521, 12.744], [3.448, 6.298, 5.453], [4.139, 8.991, 5.163], [8.208, 9.12, 11.962], [3.6, 2.682, 13.461], [5.518, 3.415, 10.828], [2.056, 1.378, 8.632], [3.99, 8.992, 14.143], [9.163, 8.367, 9.601], [8.879, 2.744, 15.031], [6.537, 6.89, 9.885], [9.424, 3.673, 17.21], [9.973, 4.555, 10.192], [1.938, 10.187, 12.161], [1.498, 8.148, 5.034], [10.365, 4.466, 8.621], [7.199, 7.547, 16.574], [6.758, 9.815, 5.403], [2.825, 8.132, 7.244], [6.328, 3.117, 9.433], [8.307, 6.558, 7.914], [2.994, 7.885, 5.636], [4.192, 8.048, 9.699], [2.845, 0.633, 9.824], [4.949, 4.557, 11.805], [8.932, 0.849, 6.453], [0.214, 8.368, 11.453], [9.318, 9.075, 5.135], [3.603, 5.219, 6.714], [0.397, 2.699, 6.706], [4.455, 2.186, 7.101], [5.073, 0.924, 6.264], [4.408, 5.834, 11.001], [0.47, 5.605, 10.939], [5.297, 2.321, 8.5], [10.45, 8.149, 7.243], [1.056, 3.74, 7.814], [5.364, 7.921, 12.165], [9.045, 8.014, 8.072], [8.076, 9.159, 7.494], [2.01, 5.832, 23.58], [0.965, 7.453, 15.976], [9.006, 5.832, 23.577], [2.013, 1.735, 16.485], [-0.004, 0.966, 17.255], [3.67, 8.151, 19.384], [1.614, 10.402, 15.605], [7.145, 2.512, 19.731], [8.999, 3.023, 23.636], [2.005, 0.582, 23.586], [0.257, 1.874, 23.214], [0.261, 0.62, 21.631], [7.187, 5.851, 19.41], [9.012, 9.711, 22.117], [9.011, 0.583, 23.588], [0.256, 3.346, 21.828], [3.758, 7.122, 23.212], [6.538, 1.436, 16.076], [9.336, 9.756, 20.092], [5.507, 8.272, 23.64], [0.068, 7.559, 19.614], [5.503, 0.582, 23.573], [9.81, 6.789, 14.613], [7.266, 0.615, 21.63], [2.009, 4.46, 22.109], [7.065, 6.23, 17.491], [0.233, 5.99, 18.387], [2.099, 1.565, 18.594], [3.825, 5.096, 19.376], [5.178, 6.802, 19.507], [9.003, 4.457, 22.111], [7.244, 5.868, 21.63], [10.389, 9.49, 16.294], [3.797, 0.634, 19.192], [4.045, 1.38, 16.853], [5.501, 4.462, 22.113], [2.01, 3.024, 23.637], [8.641, 4.418, 19.892], [2.008, 8.274, 23.638], [5.095, 2.188, 13.799], [4.233, 3.885, 17.877], [5.356, 1.806, 19.522], [7.262, 8.592, 21.828], [6.979, 3.256, 17.843], [5.503, 5.83, 23.591], [7.78, 0.908, 18.65], [3.746, 0.613, 21.625], [9.954, 2.228, 19.486], [5.508, 9.703, 22.109], [5.5, 3.022, 23.637], [1.989, 7.415, 20.098], [3.759, 8.588, 21.82], [2.197, 9.98, 20.018], [3.753, 1.873, 23.206], [0.237, 3.983, 18.882], [3.755, 3.336, 21.812], [5.748, 4.359, 20.027], [7.257, 7.121, 23.214], [0.261, 8.592, 21.818], [0.262, 5.869, 21.625], [7.25, 3.342, 21.818], [0.38, 0.464, 19.345], [0.261, 7.126, 23.208], [2.009, 9.71, 22.111], [3.762, 5.865, 21.629], [8.493, 1.687, 16.917], [5.22, 9.594, 20.027], [8.694, 10.506, 15.834], [7.253, 1.876, 23.208], [9.013, 8.272, 23.64], [2.022, 4.355, 19.962], [3.769, 4.255, 12.91], [8.357, 10.346, 13.628], [8.444, 7.375, 19.615], [6.093, 7.55, 15.389], [6.262, 9.954, 13.863], [8.131, 1.774, 12.435], [8.312, 5.241, 15.003], [0.304, 9.013, 18.237], [5.405, 2.934, 16.776], [7.323, 9.366, 19.357], [5.005, 6.03, 14.42], [3.063, 6.43, 18.005], [1.777, 8.942, 13.771], [5.681, 4.198, 15.462], [1.545, 3.868, 17.232], [1.794, 5.807, 16.614], [6.73, 8.93, 17.346], [7.011, 3.202, 13.797], [3.869, 9.508, 17.882], [2.617, 2.567, 14.751], [0.228, 5.027, 15.351], [9.542, 0.386, 10.682], [5.248, 9.951, 15.97]]}, "notes_on_the_results": {"known_limit": "Where our DFT code holds a lanthanide's 4f shell in the core, it uses pslibrary's PAW files with an added f projector. That projector was set by agreement with VASP, so a repeat in VASP isn't wholly independent. "}, "run_times": ["melt and quench of 2 cells with the learned potential PET-MAD, 64 runs (166 atoms): 2,017 to 4,886 s each on 4 vCPUs (AMD EPYC, Intel Xeon).", "r²SCAN relaxation in our DFT code, 128 runs (166 atoms): 128 to 1,450 s each on 16 vCPUs (AMD EPYC, Intel Xeon).", "HSE06 single point in our DFT code, 4 runs (166 atoms): 413 to 630 s each on 16 vCPUs (AMD EPYC)."]}